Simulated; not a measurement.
{"film": "amorphous In–Ga oxide (In:Ga = 1:2)", "defect": "one F in place of an O", "series": "F atoms in place of O in amorphous In–Ga oxide (In:Ga = 1:2), from site to site", "method": "Plane-wave PAW DFT in our DFT code, at the one k-point (¼, ¼, ¼) and at the film's own fixed lattice. r²SCAN found the structures, with the middle of a smooth cutoff at 330 eV in the searches and then at 540 eV. HSE06, DD-PBE0 and HISS are single points at those structures, at 510 eV. DD-PBE0 has 1/ε∞ = 0.284 of exact exchange, by the film's calculated ε∞, and HISS is a double range-separated hybrid. An even number of electrons was relaxed without spin, and then tested for a lower magnetic state in r²SCAN, but not in the hybrids. \"HSE06, relaxed\" is no single point, but has each structure converged again in HSE06. At each charge DFT relaxed starting structures about the site. Where a first round of those gave a form of the wanted sort, with an even number of electrons, a learned potential proposed more. The lowest form of that sort was taken, which needn't be the lowest in the cell. Where hops were searched, it then settled, step by step, into any lower minimum that it reaches with its charge kept, either over less than 0.2 eV or, if that minimum is no hop away, by a way no higher than its lowest hop. The film wasn't annealed about it. At +1 it's the ion F⁻ at the chosen O's site, or within 2.5 Å of it. At −1, r²SCAN searched for a form that traps two further electrons on metals, of which one lies within 4.2 Å of that site or of the ion. Where there is none, or the level (+1/−1) lies over the conduction edge, it's a shallow donor as far as this search shows, and any such trap is at most metastable. Its starts had the ion at or beside its site, so that form and level are for an ion that has had no time to diffuse away. Parting into a neutral vacancy and a distant ion is often lower, and is estimated apart, where both were calculated. That adds the vacancy's formation energy to that of the added ion that is its cell's lowest in r²SCAN, with no interaction or barrier. Charge 0 wasn't searched, since all three traps of one electron that we tested gave it to the band in a larger cell. A formation energy has the Fermi level at the same method's conduction edge, counts F from ½F₂ and O from ½O₂ at rest, and has Kumagai and Oba's correction for a charge's images. A level (q/q′) is the Fermi level at which those charges' lowest forms tie. Unless they say otherwise, levels are counted from the same method's conduction edge in the perfect cell, with its atoms at rest, so a positive one is in the band. The valence edge is that cell's highest filled level, and a level under it means that the holes would rather be in the band. Two charges' forms may lie at different places, and what is calculated from both then includes the energy of that move. The edges are from a 2×2×2 mesh through Γ. Electrons that spread over more than a quarter of the atoms are the band's, and give no value. Atoms' charges and spins, lengths and harmonic wavenumbers are r²SCAN's, the last with all but the defect's own atoms held. A free energy adds the ideal gases, those atoms' modes and an O₂'s spin states, less the chosen O's three modes for each O of the film that those atoms include or replace, and no other change in the film's vibrations or edges. To see whether the glass itself had relaxed, each of r²SCAN's forms was undone and relaxed, which can miss a gain. A form one hop away wasn't, and may include one. It's the end of a hop that was recorded, and others may end lower. In, Ga and Zn count as bonded to O, F or N within 2.65, 2.35 and 2.5 Å, and to Cl within 0.35 more. Two anions are bonded within 2.1 Å, or 2.3 with Cl. A metal's count of O leaves out an added O₂. Its bond to O is broken or made if it passes that length by 0.15 Å on both sides. Coordinates are in Å from the middle of the defect's anions, or from the O that has most of a lone hole, as are a form's distances to the chosen site and to other forms. The film's change leaves out any atom that is added or taken out, with its bonds.", "film's_making": "The film is modelled by 8 cubic, periodic and stoichiometric cells of 180 atoms, with no surface and no hydrogen of their own. A learned potential cooled each from a melt, at 10 K/ps from 1,900 to 700 K, at no pressure. r²SCAN relaxed the cells to zero pressure, though a cube keeps a shear stress of about 1 GPa, and aged them: it put a vacancy (neutral, and +2) or a proton at each O, or a hydride beside each metal atom, relaxed, undid that and relaxed again, and kept any form that was over 0.04 eV lower with no O–O or metal–metal bond. A wider search can still find lower ones. A sputtered or ALD film isn't made so, and its structure may differ.", "known_errors": "At 30 sites of ten such defects in three compositions, r²SCAN's search was repeated with up to twice the starts and other random shakes. Of their 55 forms, 51 kept their energy within 0.05 eV. The other four differed by 0.3 to 0.5 eV (20 to 35% of r²SCAN's mean gap), two each way, so a search can miss a lower form. The two that fell were among the five traps beside F or Cl, so the level (+1/−1) may well be too high, there by 0.15 eV. In cells four times as large, relaxed again in r²SCAN at the lower cutoff and with no new search, 55 formation energies moved by 0.13 eV, and 39 levels by 0.12 (root mean squares; both about 9% of that gap). Those of charged added O, of two holes and of two trapped electrons moved by up to 0.5. At the same structures, 16 r²SCAN levels differed in VASP by 0.04 eV, and 47 formation energies by 0.08 (root mean squares; 3 and 6% of that gap). From each method's conduction edge, 27 two-electron levels of added O, and of N, F or Cl in an O's place, lay on average 0.60 eV higher in r²SCAN than in the RPA with G₀W₀'s edge, and 0.42 higher in HSE06 (20 and 14% of G₀W₀'s gap). DD-PBE0's and HISS's differed from the RPA's by 2 and 4% of it (root mean squares).", "lab_check": "No energy or level of this defect in an amorphous film was compared with a measurement, so those and their trends with composition are unchecked. In crystals, the enthalpies of making ZnF₂ and GaF₃ from their metals' oxides and F₂, with O₂ given off, were compared with measured ones, at 298 K and with r²SCAN's harmonic modes. HSE06's were 2.5% off (0.05 eV for each F; a root mean square), within our bar of 0.2 eV, r²SCAN's and DD-PBE0's 3%, and HISS's 6%. In crystalline In₂O₃ and ZnO, r²SCAN's search found no form that traps further electrons. That agrees with measured films of In₂O₃ and (Mg,Zn)O, in which F is a shallow donor, though most of their F gives no carrier. HSE06's gap of amorphous InGaZnO₄ is 21% under measured ones, and DD-PBE0's and HISS's are 8 to 9% over.", "cell": {"atoms": "In24 Ga48 O108", "side_Å": 13.1, "film's_density_g/cm³": 5.82}, "site": "cell 2, site 166 (Ga4), an O that was chosen at random, apart from its cell's others", "that_O_in_the_perfect_film": {"its_metals_(and_how_many_O_each_has)": "Ga at 1.88 Å (4 O), Ga at 1.94 Å (5 O), Ga at 2.03 Å (5 O), Ga at 2.07 Å (6 O)", "Bader_charge_e": -1.35, "electron's_potential_energy_over_the_mean_at_O_eV": -0.09, "atoms_within_3.5_Å_of_it_xyz": "O 0.00 0.00 0.00; Ga 0.54 1.77 0.29; Ga -1.21 0.42 -1.45; Ga -0.05 -0.99 1.77; Ga 0.87 -1.63 -0.93; O -0.94 -1.43 -1.75; O -0.53 2.23 -1.19; O 0.60 -2.42 0.76; O 1.26 0.39 2.25; O -1.87 -0.87 2.03; O 2.31 1.73 -0.21; O -0.40 2.43 1.70; O 1.48 -0.20 -2.60; O 2.79 -1.22 -0.38; O -2.94 0.50 -0.75; Ga -3.12 0.09 1.07; Ga 3.28 0.33 0.50"}, "cell's_gap_eV": {"r²SCAN": 1.99, "HSE06": 3.05, "DD-PBE0": 4.08, "HISS": 4.0, "HSE06, relaxed": 3.09}, "calculated_static_permittivity_in_the_correction": 12.8, "charges": [{"charge": "+1", "starting_structures": "24", "it_is": "a fluoride ion", "its_anions": [{"atom": "F", "its_metals_(and_how_many_O_each_has)": "Ga at 1.96 Å (3 O), Ga at 2.04 Å (4 O), Ga at 2.20 Å (4 O)", "Bader_charge_e": -0.81}], "from_the_chosen_site_Å": 0.21, "film's_change": {"furthest_move": "Ga by 0.22 Å"}, "atoms_within_3.5_Å_xyz": "F 0.00 0.00 0.00; Ga 0.64 1.85 0.20; Ga -1.16 0.35 -1.64; Ga 0.06 -1.19 1.85; Ga 1.07 -1.87 -1.05; O -0.73 -1.47 -1.79; O -0.44 2.09 -1.30; O 1.30 0.21 2.19; O 0.70 -2.48 0.68; O -1.75 -1.02 1.93; O 2.34 1.56 -0.30; O -0.31 2.33 1.62; O -2.84 0.36 -0.87; O 1.62 -0.36 -2.67; Ga -3.00 -0.05 0.97; O 2.89 -1.35 -0.46; Ga 3.36 0.21 0.45", "its_own_atoms'_wavenumbers_cm⁻¹": [427, 390, 184], "formation_energy_eV": {"r²SCAN": -0.59, "HSE06": -0.34, "DD-PBE0": 0.08, "HISS": 0.0, "HSE06, relaxed": -0.31}, "of_which_the_images'_correction_in_r²SCAN_eV": 0.11, "to_add_for_a_free_energy_eV": {"against": "1 bar of F₂ and 0.2 bar of O₂", "250 °C": -0.09}}, {"charge": "−1", "starting_structures": "46, of which 32 shared their charge with a band, or had no bond to hold it", "it_is": "a fluoride ion, with two electrons trapped near it", "its_anions": [{"atom": "F", "its_metals_(and_how_many_O_each_has)": "Ga at 1.99 Å (3 O), Ga at 2.19 Å (5 O), Ga at 2.20 Å (4 O), Ga at 2.26 Å (3 O)", "Bader_charge_e": -0.82}], "trapped_electrons": {"of_the_highest_filled_level": "Ga with 3 O has 21% (and gains 0.67 e), Ga with 3 O has 19% (and gains 0.56 e)", "closest_of_those_metals": "Ga–Ga at 2.39 Å, against 3.18 in the perfect film"}, "from_the_chosen_site_Å": 0.31, "film's_change": {"furthest_move": "O by 1.39 Å", "move_over_0.5_Å": "6 O and 3 Ga", "bonds_broken": "1 In–O and 4 Ga–O", "bonds_made": "3 In–O and 3 Ga–O"}, "atoms_within_3.5_Å_xyz": "F 0.00 0.00 0.00; Ga 0.22 1.97 -0.09; Ga 0.69 -1.70 -1.18; Ga -0.25 -1.27 1.78; Ga -1.95 0.27 -1.10; O -1.10 -1.27 -1.84; O 0.29 -2.48 0.49; O 0.89 0.07 2.41; O -1.03 1.96 -1.44; O 1.99 1.69 -0.40; O -0.58 2.31 1.49; O 2.54 -1.26 -0.52; Ga 3.00 0.32 0.38; O 1.35 -0.35 -2.79; O -2.02 -1.06 2.18; Ga -3.10 -0.03 0.98", "its_own_atoms'_wavenumbers_cm⁻¹": [406, 324, 226], "trapped_electrons'_Kohn–Sham_level_from_the_conduction_edge_eV": {"r²SCAN": -1.11, "HSE06": -1.85, "DD-PBE0": -2.81, "HISS": -2.56, "HSE06, relaxed": -1.86}, "formation_energy_eV": {"r²SCAN": 0.91, "HSE06": 0.81, "DD-PBE0": 0.39, "HISS": 0.59, "HSE06, relaxed": 0.76}, "of_which_the_images'_correction_in_r²SCAN_eV": 0.1, "to_add_for_a_free_energy_eV": {"against": "1 bar of F₂ and 0.2 bar of O₂"}}], "between_the_charges'_forms_in_r²SCAN_Å": {"+1 and −1": 0.3}, "levels_from_the_conduction_edge_eV": {"(+1/−1)": {"r²SCAN": 0.75, "HSE06": 0.57, "DD-PBE0": 0.15, "HISS": 0.29, "HSE06, relaxed": 0.53}}, "stablest_of_these_charges_at_the_conduction_edge,_before_any_hop": {"r²SCAN": "+1", "HSE06": "+1", "DD-PBE0": "+1", "HISS": "+1", "HSE06, relaxed": "+1"}, "those_methods_agree_on_it": true, "formation_energy_of_this_site's_bare_vacancy,_before_any_settling_elsewhere,_by_charge_eV": {"+2": {"r²SCAN": 3.78, "HSE06": 3.95, "DD-PBE0": 4.86, "HISS": 4.88, "HSE06, relaxed": 3.99}, "0": {"r²SCAN": 3.73, "HSE06": 3.64, "DD-PBE0": 3.73, "HISS": 4.07, "HSE06, relaxed": 3.64}}, "energy_of_filling_it_from_½F₂,_with_electrons_at_the_conduction_edge_eV": {"from charge 0 to +1": {"r²SCAN": -4.32, "HSE06": -3.98, "DD-PBE0": -3.65, "HISS": -4.07, "HSE06, relaxed": -3.94}, "from charge +2 to +1": {"r²SCAN": -4.37, "HSE06": -4.28, "DD-PBE0": -4.78, "HISS": -4.88, "HSE06, relaxed": -4.3}}, "if_it_parts_into_that_vacancy_and_a_distant_ion": {"added_ions_compared_in_this_cell": 2, "formation_energy_of_the_lowest_at_−1_eV": {"r²SCAN": -3.27, "HSE06": -3.26, "DD-PBE0": -3.76, "HISS": -3.96, "HSE06, relaxed": -3.28}, "its_sum_with_the_neutral_vacancy's_eV": {"r²SCAN": 0.46, "HSE06": 0.37, "DD-PBE0": -0.04, "HISS": 0.11, "HSE06, relaxed": 0.36}, "that_sum_over_the_searched_form_at_−1_eV": {"r²SCAN": -0.45, "HSE06": -0.43, "DD-PBE0": -0.43, "HISS": -0.48, "HSE06, relaxed": -0.41}, "level_(+1/−1)_with_that_sum,_from_the_conduction_edge_eV": {"r²SCAN": 0.52, "HSE06": 0.36, "DD-PBE0": -0.06, "HISS": 0.05, "HSE06, relaxed": 0.33}}, "repeats": [{"method": "Exact exchange with RPA correlation in our DFT code, on r²SCAN's orbitals, with a screening cutoff of 200 eV and at the same k-point and structures. The program warns of so coarse a mesh, but in one InGaZnO₄ cell a 2×2×2 one moved a level and two barriers of vacancies or H by under 0.01 eV (about 1% of a barrier). The gap and the edge are G₀W₀'s, on r²SCAN, with a 2×2×2 mesh and a screening cutoff of 100 eV, and the images' correction is r²SCAN's.", "cell's_gap_eV": 3.58, "level_(+1/−1)_from_the_conduction_edge_eV": 0.15}], "notes": ["At charge −1, the film doesn't go back once the defect is undone, but in r²SCAN stays 0.63 eV over where it began.", "In r²SCAN, HSE06, DD-PBE0, HISS and relaxed HSE06 it's a shallow donor here, unless the ion can leave its site behind, and this form at −1 is at most metastable."], "note_on_the_runs": "A run of rough relaxations has up to four, with the time of all and the steps of the longest.", "run_times": ["rough r²SCAN relaxations of a search, in our DFT code, 30 runs (180 atoms): 144 to 3,890 s each on 4 vCPUs (AMD EPYC, Intel Xeon).", "relaxations with a learned potential, and not DFT (180 atoms): 8 s on one shared H100.", "r²SCAN relaxation and single point, in our DFT code, 4 runs (180 atoms): 188 to 567 s each on 8 vCPUs (AMD EPYC, Intel Xeon).", "single points in HSE06, DD-PBE0, HISS, with the search for lower states, in our DFT code, 3 runs (180 atoms): 40 to 41 s each on one H100.", "HSE06 relaxation and single point, in our DFT code, 3 runs (180 atoms): 22 to 25 s each on one H100.", "r²SCAN force constants by finite differences, in our DFT code, 3 runs (180 atoms): 313 to 826 s each on 8 vCPUs (Intel Xeon).", "the molecule F₂ in each method, with its modes, in our DFT code (2 atoms): 392 s on 8 vCPUs (Intel Xeon).", "the molecule O₂ in each method, in our DFT code (2 atoms): 44 s on one H200.", "single point with r²SCAN, then GW, in our DFT code (180 atoms): 44 s on one H100.", "single point with r²SCAN, then the RPA, in our DFT code, 2 runs (180 atoms): 99 to 103 s each on one H100.", "rough r²SCAN relaxations of a search, in our DFT code (180 atoms): 43 s on 8 vCPUs (AMD EPYC).", "single points in r²SCAN, HSE06, DD-PBE0, HISS, with the search for lower states, in our DFT code (180 atoms): 136 s on one H100.", "single points in HSE06, with the search for lower states, in our DFT code (180 atoms): 40 s on one H100."]}